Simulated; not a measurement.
{"material": "Fd-3m Pd₁₃Te₃(110) on Pm-3m ErMg(110)", "family": "joints between two conductors", "design": {"substrate": "ErMg", "film": "Pd13Te3", "fit": 1}, "method": "One abrupt interface between two stoichiometric slabs in vacuum, at 0 K, with the film strained to the substrate. Indices are on the axes of each space group's standard setting. Each crystal was relaxed beforehand in r²SCAN+rVV10 in VASP. The learned potential PET-MAD ranked its faces and endings, and with D3 chose the arrangement, and but for magnetic metals and some other magnets set the film's thinning and inner displacements and each slab's far face, which DFT holds as they are. r²SCAN+rVV10 in our DFT code (PAW, 480 eV, dipole correction) relaxed up to 6 Å on each side of the interface, and the same atoms of each slab alone, for up to three pairs of endings. The values are those of the pair with the highest work of separation less the cost of its two cuts, which is the potential's less what the bare slabs gain in DFT.", "check_against_measurements": {"summary": "The works were compared with published values for 30 pairs. The 6 pairs of solid elements, whose values rest on estimated surface energies, were 0.27 J/m² off (root mean square), but the 24 of a metal on a carbide, nitride or boride, mostly measured as liquid drops and then raised by 28% (the median by which the solid metals' calculated surface energies exceed their liquids' measured surface tensions), were 1.3 J/m² too high on average, and their differences hardly beat predicting none (1.15 against 1.26 J/m²). The work functions of 41 faces, nearly all of elements, were 0.31 eV off, and 0.11 eV too low on average. Works between other compounds, and the distance, are unchecked. About a fifth of the library was added after this comparison: most of its magnets, ordered alloys and semimetals, every crystal of over 24 atoms, and those with Pr, Nd or a noble gas.", "properties": {"work of separation": {"bar": "missed, with an error in a change of 1.18 J/m², against a bar of 0.45 and 1.44 for predicting no change", "least_change_taken_as_resolved": "1.45 J/m²"}, "contact potential": {"bar": "missed, with an error in a change of 0.41 eV, against a bar of 0.30 and 0.82 for predicting no change", "least_change_taken_as_resolved": "0.45 eV"}}}, "known_limit": "Where our DFT code holds a lanthanide's 4f shell in the core, it uses pslibrary's PAW files with an added f projector. That projector was set by agreement with VASP, so a repeat in VASP isn't wholly independent.", "warnings": ["The 4f electrons of Er are held in the core, as for a trivalent atom, by pslibrary's PAW files with an added f projector that was set by agreement with VASP.", "Only those faces of Pd₁₃Te₃ that have small cells were tried, so it may have one of lower energy.", "Nothing tests how far the two crystals would react in time, or whether this interface could be grown. Other faces, endings or oxygen contents can give very different values."], "caution": "Some of these results are doubtful; see the notes after them.", "substrate": {"formula": "ErMg", "space_group": "Pm-3m", "lattice_lengths_A": [3.749, 3.749, 3.749], "face": "(110)", "cells_in_the_ending": 1, "outer_planes_before_relaxing": "ErMg, ErMg at 2.7 Å", "on_the_relaxed_bare_face": "each element's outermost atom lies at a depth of 0.0 Å for Mg and 0.3 Å for Er", "bare_work_function_eV": 3.81}, "film": {"formula": "Pd13Te3", "space_group": "Fd-3m", "lattice_lengths_A": [12.745, 12.745, 12.745], "face": "(110)", "cells_in_the_ending": 1, "outer_planes_before_relaxing": "Pd₈Te₂, Pd₆ at 0.3 Å, Pd₁₂Te₄ at 2.4 Å", "on_the_relaxed_bare_face": "each element's outermost atom lies at a depth of 0.0 Å for Te and 0.2 Å for Pd", "note": "The lattice lengths are the unstrained crystal's, and the bare levels the strained film's.", "bare_work_function_eV": 4.96}, "fit": "1 cell of Pd₁₃Te₃(110) on 6 of ErMg(110), with [1-10] along [1-12], in 119.2 Å² and 156 atoms; the film is strained by +1.9% and +1.9% in the plane and −1.8% along its normal", "values": {"work_of_separation_J_per_m2": 3.79, "shortest_distance_across_A": 2.56, "contact_potential_eV": 1.15}, "standard_errors": {}, "definitions": {"work_of_separation_J_per_m2": "The energy to part the interface into two relaxed slabs, with the film still strained.", "shortest_distance_across_A": "The shortest distance between an atom of the substrate and one of the film.", "contact_potential_eV": "The film's work function less the substrate's, on the bare faces that join."}, "search": ["the learned potential PET-MAD, with D3's dispersion, relaxed 30 placings of 2 pairs of endings, and has a work of separation of 3.71 J/m² for this one", "ErMg ends, before relaxing and in one cell of its face, in ErMg, ErMg at 2.7 Å", "Pd₁₃Te₃ ends, before relaxing and in one cell of its face, in Pd₈Te₂, Pd₆ at 0.3 Å, Pd₁₂Te₄ at 2.4 Å", "the potential has no spin, and was given Y in place of Er"], "other_endings": ["in the same DFT with Pd₁₃Te₃ ending in Pd₁₂Te₄, Pd₈Te₂ at 2.2 Å, Pd₆ at 2.4 Å, which ranks 0.44 J/m² behind: contact potential +0.96 eV and work of separation 3.35 J/m², with a bare work function of 4.77 eV for Pd₁₃Te₃ and Pd–Mg nearest across (its joined cell's furthest atom, of Pd, moved 1.90 Å; less sure, for a rearranged joined cell)"], "bonding": "shortest distance across 2.56 Å (Pd–Mg, the film's atom first); contacts within 1.17 times their covalent radii and 0.7 Å of both atoms' shortest: Pd–Mg 14.3 per nm² at 2.56–3.15 Å, Pd–Er 17.6 per nm² at 2.58–3.20 Å, Te–Er 2.5 per nm² at 2.98–3.15 Å, Te–Mg 1.7 per nm² at 3.02–3.03 Å", "structure": {"cell_A": [[7.497, 5.301, 0.0], [-7.497, 10.602, 0.0], [0.0, 0.0, 38.4]], "symbols": "Er Mg Er Mg Er Mg Er Mg Er Mg Er Mg Er Mg Er Mg Er Mg Er Mg Er Mg Er Mg Er Mg Er Mg Er Mg Er Mg Er Mg Er Mg Er Mg Er Mg Er Mg Er Mg Er Mg Er Mg Er Mg Er Mg Er Mg Er Mg Er Mg Er Mg Pd Pd Pd Pd Pd Pd Pd Pd Pd Pd Pd Pd Te Te Te Te Pd Pd Pd Pd Pd Pd Pd Pd Te Te Pd Pd Pd Pd Pd Pd Pd Pd Pd Pd Pd Pd Pd Pd Pd Pd Pd Pd Te Te Te Te Pd Pd Pd Pd Pd Pd Pd Pd Te Te Pd Pd Pd Pd Pd Pd Pd Pd Pd Pd Pd Pd Pd Pd Pd Pd Pd Pd Te Te Te Te Pd Pd Pd Pd Pd Pd Pd Pd Te Te Pd Pd Pd Pd Pd Pd", "substrate_atoms": 60, "positions_from_the_learned_potential_A": [[3.75, 10.59, 7.25], [-1.88, 7.94, 7.1], [-3.75, 7.95, 9.79], [-1.87, 5.3, 9.87], [-3.75, 5.3, 12.52], [-1.87, 7.95, 12.52], [-3.71, 7.99, 15.14], [-1.9, 5.3, 15.19], [3.72, 10.58, 17.91], [-1.77, 7.97, 17.88], [-3.75, 10.59, 7.25], [-1.88, 13.24, 7.1], [3.74, 2.65, 9.79], [-1.87, 10.6, 9.87], [-3.75, 10.6, 12.52], [-1.87, 13.25, 12.52], [-3.75, 13.23, 15.17], [-1.85, 10.62, 15.38], [-3.76, 10.64, 18.22], [-1.89, 13.3, 17.81], [-0.0, 15.89, 7.25], [1.87, 2.64, 7.1], [-0.0, 2.65, 9.79], [-5.62, 10.6, 9.87], [0.0, 0.0, 12.52], [1.87, 2.65, 12.52], [-0.03, 2.65, 15.09], [-5.64, 10.61, 15.4], [-0.03, 15.83, 18.35], [1.68, 2.59, 17.74], [-0.0, 5.29, 7.25], [1.87, 7.94, 7.1], [-0.0, 7.95, 9.79], [1.87, 5.3, 9.87], [-0.0, 5.3, 12.52], [1.87, 7.95, 12.52], [0.03, 7.96, 15.16], [1.93, 5.26, 15.23], [0.01, 5.31, 17.79], [1.91, 7.91, 17.96], [-0.0, 10.59, 7.25], [1.87, 13.24, 7.1], [-0.0, 13.25, 9.79], [1.87, 10.6, 9.87], [-0.0, 10.6, 12.52], [1.87, 13.25, 12.52], [0.01, 13.27, 15.19], [1.86, 10.65, 15.25], [0.06, 10.74, 18.11], [-5.45, 7.97, 17.82], [3.75, 5.29, 7.25], [5.62, 7.94, 7.1], [3.74, 7.95, 9.79], [5.62, 5.3, 9.87], [3.75, 5.3, 12.52], [-1.87, 2.65, 12.52], [3.7, 7.94, 15.14], [5.61, 5.29, 15.39], [3.7, 5.18, 18.2], [5.58, 7.88, 17.7], [-1.78, 5.49, 31.02], [0.18, 10.67, 31.02], [6.69, 5.43, 31.11], [2.95, 2.77, 31.12], [-2.9, 10.74, 31.12], [1.29, 5.43, 31.12], [1.14, 13.59, 31.12], [4.75, 7.86, 31.12], [-1.67, 13.29, 31.03], [0.07, 2.87, 31.03], [1.92, 8.21, 31.13], [-3.52, 7.95, 31.12], [3.89, 5.4, 31.3], [-5.51, 10.75, 31.3], [2.94, 10.73, 31.24], [-0.8, 8.08, 31.24], [1.19, 1.28, 29.16], [4.7, 4.28, 29.17], [0.04, 6.74, 29.09], [-1.66, 9.41, 29.09], [1.97, 11.97, 29.09], [3.92, 9.48, 29.1], [2.97, 6.71, 29.0], [-4.58, 9.45, 29.0], [-0.79, 12.03, 29.0], [-0.82, 4.12, 28.99], [5.87, 6.84, 28.83], [0.01, 14.62, 28.84], [-3.49, 12.14, 28.84], [1.88, 4.01, 28.84], [-2.74, 6.84, 28.75], [1.13, 9.31, 28.75], [-1.75, 13.4, 26.78], [0.14, 2.76, 26.78], [-0.81, 8.08, 26.78], [2.94, 10.72, 26.78], [4.55, 8.07, 26.78], [1.33, 13.38, 26.78], [1.16, 5.65, 26.78], [-2.77, 10.51, 26.78], [-1.65, 5.29, 26.78], [0.03, 10.86, 26.78], [-5.59, 10.86, 26.78], [3.98, 5.29, 26.78], [-3.62, 8.1, 26.78], [2.0, 8.06, 26.78], [2.94, 2.78, 26.78], [6.69, 5.43, 26.78], [1.13, 9.32, 24.76], [-2.75, 6.83, 24.76], [0.04, 14.63, 24.68], [5.85, 6.83, 24.68], [1.9, 4.04, 24.68], [-3.52, 12.12, 24.68], [-4.57, 9.41, 24.53], [2.93, 6.71, 24.6], [-0.78, 4.08, 24.58], [-0.79, 12.03, 24.58], [-1.68, 9.52, 24.5], [0.06, 6.66, 24.49], [4.02, 9.4, 24.48], [1.88, 12.04, 24.49], [4.74, 4.24, 24.45], [1.14, 1.37, 24.36], [-1.78, 5.44, 22.46], [0.07, 10.73, 22.23], [6.67, 5.43, 22.33], [2.8, 2.66, 22.28], [-3.12, 10.6, 22.37], [1.27, 5.37, 22.38], [1.0, 13.41, 22.27], [4.54, 7.6, 22.43], [-1.78, 13.26, 22.5], [-0.11, 2.88, 22.33], [1.77, 8.09, 22.43], [-3.67, 7.78, 22.31], [3.84, 5.11, 22.24], [-5.71, 10.56, 22.33], [2.81, 10.59, 22.52], [-0.95, 8.05, 22.5], [1.07, 1.45, 20.26], [5.45, 4.21, 20.22], [-0.01, 6.7, 20.22], [-1.87, 9.14, 20.18], [2.09, 11.62, 20.12], [3.62, 9.19, 20.31], [2.75, 6.65, 20.2], [-4.79, 9.1, 20.14], [-1.79, 11.76, 20.38], [-1.24, 4.09, 20.22], [5.65, 6.82, 20.03], [0.18, 13.39, 19.64], [3.51, 2.48, 19.59], [1.48, 4.19, 19.92], [-2.71, 6.6, 19.95], [0.95, 9.13, 20.0]], "relaxed_positions_A": [[3.75, 10.59, 7.25], [-1.88, 7.94, 7.1], [-3.75, 7.95, 9.79], [-1.87, 5.3, 9.87], [-3.75, 5.3, 12.52], [-1.87, 7.95, 12.52], [-3.68, 7.97, 15.1], [-1.9, 5.29, 15.16], [3.76, 10.6, 17.9], [-1.71, 7.95, 17.83], [-3.75, 10.59, 7.25], [-1.88, 13.24, 7.1], [3.74, 2.65, 9.79], [-1.87, 10.6, 9.87], [-3.75, 10.6, 12.52], [-1.87, 13.25, 12.52], [-3.76, 13.21, 15.16], [-1.85, 10.61, 15.35], [-3.75, 10.62, 18.23], [-1.89, 13.29, 17.73], [-0.0, 15.89, 7.25], [1.87, 2.64, 7.1], [-0.0, 2.65, 9.79], [-5.62, 10.6, 9.87], [0.0, 0.0, 12.52], [1.87, 2.65, 12.52], [-0.03, 2.65, 15.05], [-5.64, 10.59, 15.38], [-0.02, 15.82, 18.38], [1.7, 2.54, 17.69], [-0.0, 5.29, 7.25], [1.87, 7.94, 7.1], [-0.0, 7.95, 9.79], [1.87, 5.3, 9.87], [0.0, 5.3, 12.52], [1.87, 7.95, 12.52], [0.05, 7.95, 15.12], [1.95, 5.26, 15.19], [0.07, 5.25, 17.72], [1.92, 7.9, 17.91], [-0.0, 10.59, 7.25], [1.87, 13.24, 7.1], [-0.0, 13.25, 9.79], [1.87, 10.6, 9.87], [0.0, 10.6, 12.52], [1.87, 13.25, 12.52], [0.02, 13.25, 15.17], [1.88, 10.64, 15.21], [0.09, 10.73, 18.07], [-5.43, 7.97, 17.73], [3.75, 5.29, 7.25], [5.62, 7.94, 7.1], [3.74, 7.95, 9.79], [5.62, 5.3, 9.87], [3.75, 5.3, 12.52], [-1.87, 2.65, 12.52], [3.7, 7.95, 15.1], [5.6, 5.28, 15.36], [3.7, 5.13, 18.25], [5.56, 7.84, 17.65], [-1.82, 5.49, 30.99], [0.14, 10.67, 30.98], [6.65, 5.44, 31.07], [2.91, 2.78, 31.08], [-2.94, 10.74, 31.09], [1.25, 5.43, 31.09], [1.1, 13.59, 31.08], [4.71, 7.87, 31.09], [-1.71, 13.29, 31.0], [0.03, 2.88, 30.99], [1.88, 8.21, 31.09], [-3.57, 7.95, 31.09], [3.85, 5.41, 31.26], [-5.55, 10.76, 31.26], [2.9, 10.74, 31.2], [-0.84, 8.08, 31.2], [1.15, 1.28, 29.13], [4.66, 4.28, 29.13], [0.0, 6.75, 29.05], [-1.7, 9.42, 29.05], [1.93, 11.98, 29.05], [3.88, 9.49, 29.06], [2.93, 6.71, 28.97], [-4.62, 9.45, 28.97], [-0.84, 12.04, 28.96], [-0.86, 4.12, 28.96], [5.83, 6.85, 28.8], [-0.03, 14.62, 28.8], [-3.54, 12.15, 28.8], [1.84, 4.02, 28.81], [-2.79, 6.84, 28.71], [1.09, 9.32, 28.72], [-1.79, 13.4, 26.74], [0.1, 2.76, 26.74], [-0.85, 8.08, 26.74], [2.9, 10.73, 26.74], [4.51, 8.08, 26.74], [1.29, 13.39, 26.74], [1.12, 5.65, 26.74], [-2.81, 10.51, 26.74], [-1.69, 5.29, 26.74], [-0.01, 10.86, 26.74], [-5.63, 10.87, 26.74], [3.94, 5.29, 26.74], [-3.66, 8.1, 26.74], [1.96, 8.06, 26.74], [2.9, 2.78, 26.74], [6.65, 5.43, 26.74], [1.09, 9.32, 24.72], [-2.79, 6.84, 24.72], [-0.01, 14.63, 24.64], [5.81, 6.83, 24.64], [1.86, 4.04, 24.64], [-3.56, 12.12, 24.64], [-4.6, 9.43, 24.48], [2.89, 6.72, 24.57], [-0.83, 4.1, 24.54], [-0.82, 12.01, 24.56], [-1.71, 9.5, 24.45], [0.01, 6.67, 24.44], [3.97, 9.41, 24.44], [1.85, 12.04, 24.44], [4.68, 4.27, 24.39], [1.09, 1.37, 24.28], [-1.8, 5.46, 22.4], [0.06, 10.72, 22.22], [6.66, 5.47, 22.31], [2.79, 2.64, 22.25], [-3.14, 10.61, 22.32], [1.2, 5.39, 22.31], [0.99, 13.4, 22.2], [4.51, 7.6, 22.4], [-1.78, 13.27, 22.5], [-0.18, 2.93, 22.26], [1.74, 8.1, 22.37], [-3.69, 7.8, 22.3], [3.77, 5.12, 22.17], [-5.73, 10.54, 22.27], [2.79, 10.61, 22.46], [-0.97, 8.07, 22.44], [1.04, 1.48, 20.2], [5.5, 4.2, 20.16], [-0.01, 6.68, 20.0], [-1.88, 9.21, 20.08], [2.08, 11.6, 20.01], [3.61, 9.19, 20.23], [2.74, 6.67, 20.14], [-4.77, 9.07, 20.08], [-1.77, 11.8, 20.37], [-1.28, 4.14, 20.13], [5.66, 6.84, 20.0], [0.2, 13.37, 19.55], [3.53, 2.45, 19.55], [1.5, 4.18, 19.85], [-2.74, 6.67, 19.91], [0.91, 9.14, 19.93]], "largest_force_eV_per_A": 0.032}, "notes_on_the_results": {"warnings": ["The joined cell has rearranged, moving an atom of Pd in Pd₁₃Te₃ by 1.4 Å, and another search could end elsewhere."]}, "run_times": ["structure search with the learned potential PET-MAD and D3 (156 atoms): 371 s on 16 vCPUs (AMD EPYC).", "r²SCAN+rVV10 relaxation of a slab in our DFT code, 5 runs (60 to 156 atoms): 50 to 710 s each on 16 vCPUs (Intel Xeon).", "r²SCAN+rVV10 single point of a slab in our DFT code, 2 runs (156 atoms): 348 to 630 s each on 60 vCPUs (Intel Xeon).", "r²SCAN+rVV10 single point of a slab in our DFT code, 3 runs (60 to 96 atoms): 110 to 494 s each on 16 vCPUs (Intel Xeon)."]}